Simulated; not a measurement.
{"film": "amorphous Ga–Sn oxide (Ga:Sn = 1:1)", "defect": "one H in an oxygen vacancy", "series": "Single H atoms in oxygen vacancies in amorphous Ga–Sn oxide (Ga:Sn = 1:1), from site to site", "method": "Plane-wave PAW DFT in our DFT code, at the one k-point (¼, ¼, ¼) and at the film's own fixed lattice. r²SCAN found the structures, with the middle of a smooth cutoff at 330 eV in the searches and then at 540 eV. HSE06, DD-PBE0 and HISS are single points at those structures, at 510 eV. DD-PBE0 has 1/ε∞ = 0.279 of exact exchange, by the film's calculated ε∞, and HISS is a double range-separated hybrid. An even number of electrons was relaxed without spin, and then tested for a lower magnetic state in r²SCAN, but in the hybrids only at saddles with a narrow gap. \"HSE06, relaxed\" is no single point, but has each structure converged again in HSE06. At each charge DFT relaxed starting structures about the site, and for a full shell that stayed there a learned potential proposed more. The lowest form at the site was taken, which needn't be the lowest in the cell. Where hops were searched, it then settled, step by step, into any lower minimum that it reaches with its electrons kept, either over less than 0.2 eV or, if that minimum is no hop away, by a way no higher than its lowest hop. Values are for the settled form unless they say otherwise. Only forms with the H on metal were searched, and a hydroxyl beside trapped electrons may lie lower, as one did by 1.1 eV in r²SCAN in a cell of amorphous SnO₂. Further electrons count as the defect's if a metal within 4.2 Å of the H has a good share of them, so their trap may be a new bond beside it. Some starts at −1 moved metals, an O or the H by 1 to 3 Å to make room for one, and how fast such a form arises is unknown. The learned potential followed up only the first round of those starts, and only where that gave a new or lower form. A formation energy has the Fermi level at the conduction edge, counts O from ½O₂ and H from ½H₂ at rest, and has Kumagai and Oba's correction for a charge's images. A level (q/q′) is the Fermi level at which those charges tie. Levels are counted from the same method's conduction edge in the perfect cell, with its atoms at rest, so a negative one is in the gap and a positive one in the band. That edge is at Γ, from a 2×2×2 mesh. Electrons that spread over more than a quarter of the atoms are the band's, and give no value. Atoms' shares and charges, lengths and harmonic wavenumbers are r²SCAN's. A free energy adds the ideal gas and three modes for each atom that comes or goes, and no other change in the film's vibrations or edges. To see whether the glass itself had relaxed, each full shell's form was undone, with any missing O put back in the best of up to 25 holes. A form one hop away wasn't, and may include such a gain. It's the end of one of the lowest few hops, and others may end lower. A metal counts as bonded to O and to H within 2.35 and 2.2 Å for Ga and 2.6 and 2.35 Å for Sn. A bond to O is broken or made if it passes that by 0.15 Å on both sides. Coordinates are in Å from the O, the vacant site, the H or the middle of two H.", "film's_making": "The film is modelled by 6 cubic and periodic cells of 154 atoms, with no surface and no hydrogen of their own. They're fully oxidised (Ga at +3, Sn at +4), so no cation dopes them, and they have no carriers. A learned potential cooled each from a melt, at 30 K/ps from 1,900 to 700 K, at no pressure. Its cations began mixed at random, and cells so small can't show whether they would separate. r²SCAN relaxed the cells to zero pressure, though a cube keeps a shear stress, mostly of 1 to 2 GPa, and aged them: it put a vacancy (neutral, and +2) or a proton at each O, or a hydride beside each metal atom, relaxed, undid that and relaxed again, and kept forms that were over 0.04 eV lower with no O–O or metal–metal bond. A wider search can still find lower ones. A sputtered or ALD film isn't made so, and its structure may differ.", "known_errors": "A random sample of defects was repeated, across some tens of amorphous oxides of In or Sn with various other cations. At the same structures, 34 r²SCAN levels differed in VASP by 0.03 eV, and 70 formation energies by 0.05 (root mean squares; 2 and 4% of the gap). From each method's conduction edge, 136 levels lay on average 0.53 eV higher in r²SCAN than in the RPA with G₀W₀'s edge, and 0.38 higher in HSE06 (20 and 14% of G₀W₀'s gap). DD-PBE0's and HISS's differed from the RPA's by 2 and 4% of it (root mean squares), though their gaps are 19 and 23% wider. None of those was a one-electron level, or that of a hydroxyl's own search. The following tests are of the same methods in amorphous In–Ga–Zn oxides, and not in this film. At 34 sites r²SCAN's search was repeated with twice the effort and another seed. Of their 60 forms, 49 kept their energy within 0.05 eV. Seven came out lower, by up to 0.4 eV (about 30% of r²SCAN's gap), and four higher, by up to 0.75. Forms in five compositions were relaxed again in cells eight times as large, in r²SCAN at the lower cutoff and with no new search. Some bare vacancies then gave their electrons to the band, and fell by 0.4 to 1.5 eV (30% of r²SCAN's gap or more), so the small cell can hold forms that a film wouldn't. They were all three neutral ones whose filled level lay within 0.3 eV of the conduction edge, three of 13 from there to 0.7, and seven of nine at +1 within 0.6, but none of 13 deeper forms. With electrons kept at the defect, 39 levels moved by 0.05 eV (root mean square; 4% of that gap), and 81 formation energies by 0.06, but 20 others, in which more than five atoms move over 0.5 Å, by 0.18 (15%). Those tests were made before starts that rearrange the film were added at −1. With about twice the starts, that form's energy then stayed within 0.05 eV at 11 of 16 sites, fell at two, by up to 0.7 eV (about half of r²SCAN's gap), and rose at three, by up to 0.5. In cells eight times as large, 20 forms with two electrons trapped beside one H were relaxed again too. Five of the nine whose filled level lay over r²SCAN's conduction edge or within 0.3 eV of it gave them to the band, but none of 11 deeper ones. With their electrons kept, their levels moved by 0.05 eV (root mean square; 3% of r²SCAN's gap).", "lab_check": "Nothing that this method gives for defects in this film has been checked against measurements. Against six measured amorphous oxides with Sn or Mg, HSE06's gaps were on average 31% too narrow, and HISS's and DD-PBE0's 12 and 15% off (root mean squares). What follows is of the same method in oxides of In, Ga and Zn alone. We found no measured thermodynamic level or formation energy of this defect in an amorphous film, so those and their trends with composition are unchecked. In crystalline ZnO, r²SCAN makes H on an O site a shallow donor, as is observed. Five of hydrogen's harmonic wavenumbers in crystalline ZnO and In₂O₃ were 5.3% from measured ones in r²SCAN (root mean square, with the stretches' anharmonicity taken out), which just misses our bar of 5%. This defect's two were 8% low and 5% high. HSE06's gap of amorphous InGaZnO₄ is 21% under measured ones, and DD-PBE0's and HISS's are 8 to 9% over.", "cell": {"atoms": "Ga28 Sn28 O98", "side_Å": 12.4, "film's_density_g/cm³": 5.95}, "site": "cell 1, site 95 (GaSn2), an O that was chosen at random, apart from its cell's others", "that_O_in_the_perfect_film": {"its_metals_(and_how_many_O_each_has)": "Sn at 1.99 Å (6 O), Sn at 2.00 Å (6 O), Ga at 2.17 Å (5 O)", "Bader_charge_e": -1.28, "electron's_potential_energy_over_the_mean_at_O_eV": 0.02, "atoms_within_3.5_Å_xyz": "O 0.00 0.00 0.00; Sn -0.76 -1.62 0.87; Sn -0.98 0.88 -1.50; Ga 2.13 -0.32 0.29; O 1.29 -1.62 1.47; O 2.44 0.84 -1.19; O 0.20 2.60 -1.14; O 0.01 -2.83 -0.69; O 0.22 0.15 -3.01; O -2.18 2.14 -0.44; O -2.34 -0.91 1.88; O -2.02 -0.84 -2.26; O 2.75 0.96 1.42"}, "cell's_gap_eV": {"r²SCAN": 1.47, "HSE06": 2.53, "DD-PBE0": 3.52, "HISS": 3.53, "HSE06, relaxed": 2.62}, "calculated_static_permittivity_in_the_correction": 12.2, "charges": [{"charge": "+1", "starting_structures": "24", "hydrogen_is": "H on metal", "hydrogen": [{"nearest_O_Å": 2.77, "its_metals": "Sn at 1.83 Å (5 O), Sn at 1.87 Å (5 O)", "Bader_charge_e": -0.42}], "from_the_chosen_site_Å": 0.5, "film's_change": {"furthest_move": "Ga by 1.73 Å", "move_over_0.5_Å": "1 Ga and 1 O", "bonds_broken": "1 Ga–O", "bonds_made": "2 Ga–O"}, "atoms_within_3.5_Å_xyz": "H 0.00 0.00 0.00; Sn -0.56 0.87 -1.51; Sn -0.22 -1.61 0.92; O -1.83 -0.88 1.88; O 1.72 -1.52 1.58; O 0.70 2.49 -1.03; O -1.72 2.15 -0.48; O 0.46 -2.71 -0.75; O -1.57 -0.82 -2.30; O 0.73 0.10 -2.90; O -1.92 -2.54 0.01; O -1.49 1.87 2.38; O 3.07 0.94 -1.16", "H's_wavenumbers_cm⁻¹": [1720, 862, 631], "formation_energy_eV": {"r²SCAN": 2.84, "HSE06": 2.96, "DD-PBE0": 3.42, "HISS": 3.62, "HSE06, relaxed": 3.0}, "of_which_the_images'_correction_in_r²SCAN_eV": 0.12, "a_lower_form_one_hop_away": {"hop": "from H on metal to a hydroxyl", "barrier_in_r²SCAN_eV": 1.27, "formation_energy_eV": {"r²SCAN": 1.39, "HSE06": 1.32, "DD-PBE0": 1.76, "HISS": 1.91, "HSE06, relaxed": 1.36}}, "to_add_for_a_free_energy_eV": {"note": "Those two gases can't be in equilibrium together. In H₂, water sets a far lower potential for O, which wasn't calculated."}}, {"charge": "0", "starting_structures": "11, of which 10 gave electrons to the conduction band", "hydrogen_is": "H on metal", "hydrogen": [{"nearest_O_Å": 2.548, "its_metals": "Sn at 1.83 Å (5 O), Sn at 1.85 Å (5 O)", "Bader_charge_e": -0.44}], "trapped_electrons": {"of_the_highest_filled_level": "Sn with 4 O has 36% (and gains 0.64 e)"}, "from_the_chosen_site_Å": 0.41, "film's_change": {"furthest_move": "Sn by 2.30 Å", "move_over_0.5_Å": "2 Sn, 4 O and 3 Ga", "bonds_broken": "2 Ga–O and 4 Sn–O", "bonds_made": "1 Sn–O"}, "trapped_electrons'_Kohn–Sham_level_eV": {"r²SCAN": -0.89, "HSE06": -1.55, "DD-PBE0": -2.47, "HISS": -2.27, "HSE06, relaxed": -1.52}, "formation_energy_eV": {"r²SCAN": 6.19, "HSE06": 5.92, "DD-PBE0": 5.95, "HISS": 6.13, "HSE06, relaxed": 5.9}}, {"charge": "−1", "starting_structures": "76, of which 29 gave electrons to the conduction band, 10 trapped their charge elsewhere in the film and 6 went to another place or bonding", "hydrogen_is": "H on metal", "hydrogen": [{"nearest_O_Å": 2.714, "its_metals": "Sn at 1.79 Å (5 O), Sn at 1.94 Å (5 O)", "Bader_charge_e": -0.43}], "trapped_electrons": {"of_the_highest_filled_level": "Sn with 3 O has 35% (and gains 0.97 e)"}, "from_the_chosen_site_Å": 0.53, "film's_change": {"furthest_move": "Ga by 1.66 Å", "move_over_0.5_Å": "2 Ga, 2 Sn and 2 O", "bonds_broken": "1 Ga–O and 4 Sn–O", "bonds_made": "3 Ga–O and 1 Sn–O"}, "atoms_within_3.5_Å_xyz": "H 0.00 0.00 0.00; Sn -0.48 0.90 -1.48; Sn -0.13 -1.48 1.24; O 1.66 -0.93 1.93; O -1.67 2.20 -0.45; O -1.84 -0.82 1.98; O -1.48 -0.79 -2.28; O 0.78 -2.74 -0.10; O 0.74 2.54 -1.05; O -1.79 -2.45 0.10; O 0.78 0.22 -2.95; O 3.10 0.98 -1.22", "H's_wavenumbers_cm⁻¹": [1759, 746, 608], "trapped_electrons'_Kohn–Sham_level_eV": {"r²SCAN": -0.05, "HSE06": -0.56, "DD-PBE0": -1.4, "HISS": -1.0, "HSE06, relaxed": -0.74}, "formation_energy_eV": {"r²SCAN": 4.34, "HSE06": 4.1, "DD-PBE0": 3.78, "HISS": 4.26, "HSE06, relaxed": 4.04}, "of_which_the_images'_correction_in_r²SCAN_eV": 0.09, "to_add_for_a_free_energy_eV": {"note": "Those two gases can't be in equilibrium together. In H₂, water sets a far lower potential for O, which wasn't calculated."}}], "level_(+1/−1)_from_the_conduction_edge_eV": {"r²SCAN": 0.75, "HSE06": 0.57, "DD-PBE0": 0.18, "HISS": 0.32, "HSE06, relaxed": 0.52}, "that_level_with_the_lower_forms_one_hop_away_eV": {"r²SCAN": 1.47, "HSE06": 1.39, "DD-PBE0": 1.01, "HISS": 1.18, "HSE06, relaxed": 1.34}, "stable_charge_at_the_conduction_edge,_before_any_hop": {"r²SCAN": "+1", "HSE06": "+1", "DD-PBE0": "+1", "HISS": "+1", "HSE06, relaxed": "+1"}, "those_methods_agree_on_it": true, "formation_energy_of_this_site's_vacancy_with_no_H,_before_any_settling_elsewhere,_by_charge_eV": {"+2": {"r²SCAN": 4.33, "HSE06": 4.6, "DD-PBE0": 5.5, "HISS": 5.78, "HSE06, relaxed": 4.69}, "0": {"r²SCAN": 2.51, "HSE06": 2.33, "DD-PBE0": 2.39, "HISS": 2.67, "HSE06, relaxed": 2.33}}, "energy_of_filling_it_from_H₂,_for_each_H,_with_electrons_at_the_conduction_edge_eV": {"from charge 0 to +1": {"r²SCAN": 0.33, "HSE06": 0.62, "DD-PBE0": 1.03, "HISS": 0.95, "HSE06, relaxed": 0.67}, "from charge +2 to +1": {"r²SCAN": -1.49, "HSE06": -1.64, "DD-PBE0": -2.08, "HISS": -2.15, "HSE06, relaxed": -1.69}}, "notes": ["At charge +1, the film doesn't go back once the defect is undone, but in r²SCAN stays 0.23 eV over where it began.", "At charge 0, the form given is a separate and much higher structure, and not the lowest charge's form with one electron fewer, so no level is taken from it.", "At charge −1, in r²SCAN, the highest filled level lies over the conduction edge or within 0.3 eV of it, so in a larger cell the band may take its electrons.", "At charge −1, a start whose charge was trapped further off, and so doesn't count as this defect's, lay 0.1 eV lower in the search.", "At charge −1, a start in which the vacancy or its H went to another place or bonding lay 0.4 eV lower in the search.", "At charge −1, the film doesn't go back once the defect is undone, but in r²SCAN stays 0.23 eV over where it began."], "note_on_the_runs": "A run of rough relaxations has up to four, with the time of all and the steps of the longest.", "run_times": ["rough r²SCAN relaxations of a search, in our DFT code, 54 runs (154 atoms): 99 to 2,856 s each on 4 vCPUs (AMD EPYC, Intel Xeon).", "relaxations with a learned potential, and not DFT, 2 runs (154 atoms): 4 to 6 s each on one shared H100.", "r²SCAN relaxation and single point, in our DFT code, 6 runs (154 atoms): 116 to 566 s each on 8 vCPUs (AMD EPYC, Intel Xeon).", "single points in HSE06, DD-PBE0, HISS, with the search for lower states, in our DFT code, 4 runs (154 atoms): 552 to 4,858 s each on 16 vCPUs (AMD EPYC, Intel Xeon).", "HSE06 relaxation and single point, in our DFT code, 4 runs (154 atoms): 313 to 1,755 s each on 16 vCPUs (AMD EPYC, Intel Xeon).", "r²SCAN force constants by finite differences, in our DFT code, 3 runs (154 atoms): 236 to 333 s each on 8 vCPUs (Intel Xeon).", "the molecule O₂ in each method, in our DFT code (2 atoms): 69 s on one H200.", "the molecule H₂ in each method, in our DFT code (2 atoms): 52 s on one H200.", "single points in r²SCAN, HSE06, DD-PBE0, HISS, with the search for lower states, in our DFT code (154 atoms): 1,851 s on 32 vCPUs (AMD EPYC).", "single points in HSE06, with the search for lower states, in our DFT code (154 atoms): 43 s on one H100."]}